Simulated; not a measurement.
{"formula": "SrMnCr2O8", "space_group": "P-3m1", "property": "band gap and magnetic moments under pressure", "method": {"name": "r²SCAN+U (U = 1.7 eV on Mn and 1 eV on Cr), from cells of slightly less and more volume with the shape and atoms relaxed, at 0 K", "program": "dft", "known_error": "In our tests of r²SCAN on nine mostly stiff crystals without moments, the gap's dE/d ln V was on average 1.0 eV from the measured one and its dE/dP 7 meV per GPa, though a soft crystal's error per GPa can be many times that, and those tests say nothing of a magnet's slopes."}, "notes": ["The remaining notes are on the crystal's structure and ground state.", "In our tests on oxides of divalent Mn or Ni, the gap in r²SCAN with a U was mostly too narrow, by up to 1.8 eV.", "r²SCAN+U can choose the wrong magnetic order, or give one to a crystal that really has none."], "caution": "The crystal's structure or ground state is in some doubt; see the notes after the results.", "values": {"gap_slope_with_pressure_meV_per_GPa": -63.1, "gap_slope_with_log_volume_eV": 4.14, "least_direct_gap_slope_with_log_volume_eV": 4.14, "log_moment_slope_with_log_volume": -0.1, "hydrostatic_bulk_modulus_GPa": 65.6}, "structure": {"cell": {"a": 5.464, "c": 6.912}, "sites": [["Sr", "1a", 0, 0, 0], ["Mn", "1b", 0, 0, 0.5], ["Cr", "2d", "1/3", "2/3", 0.2259], ["O", "2d", "1/3", "2/3", 0.992], ["O", "6i", 0.1677, 0.8323, 0.3005]], "relaxed_in": "r²SCAN+U (U = 1.7 eV on Mn and 1 eV on Cr)", "starting_structure": "a calculated one from the Alexandria database"}, "ground_state": {"method": "r²SCAN+U", "program": "dft", "energy_above_hull_meV_per_atom": 65, "band_gap_eV": 1.74, "magnetic_order": "ferromagnetic", "kind_of_order_is_decided_in_this_method": false}, "notes_on_the_results": {"notes": ["With 2% less and more volume (steps of 0.02 in ln V), and the shape and atoms relaxed, in the same magnetic order, the pressure changes by +1.38 and −1.24 GPa, which is a bulk modulus of 65.6 GPa. Each 1% of volume changes a by 0.25% and c by 0.50%.", "The r²SCAN+U gap changes by −82 meV when squeezed and by +83 meV when stretched, so dE/d ln V is 4.14 eV and dE/dP is −63.1 meV per GPa.", "The gap stays direct, so the least direct gap has nearly the same slope.", "The integral of the spin density's size, which is 0.43 μB per atom, changes by +0.21% when squeezed and by −0.20% when stretched, so d ln m/d ln V is −0.10. The net moment doesn't change.", "The remaining notes are on the crystal's structure and ground state.", "The magnetic order is undecided, since the lowest states are too close to rank with confidence.", "The gap depends on the order: in r²SCAN+U and on the same k-points, another state, with opposed spins and no net moment, has a gap that is 0.08 eV wider."]}, "run_times": {"this_property": ["r²SCAN+U relaxation in a fixed cell, 5 runs (12 atoms, 288 k-points, spin-polarised): from 12 s (2 steps) to 22 s (5 steps) on 16 vCPUs (AMD EPYC), summing to 82 s.", "r²SCAN+U single point with band energies, 3 runs (12 atoms, 288 k-points, bands at 44 k-points, spin-polarised): 11 to 13 s each on 16 vCPUs (AMD EPYC), summing to 36 s.", "Together these used 31 vCPU-minutes."]}}